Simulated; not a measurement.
{"formula": "NiCo3Se8", "space_group": "C2/m", "property": "electric field gradients and quadrupole couplings", "method": {"name": "r²SCAN+rVV10", "program": "our DFT code", "known_error": "In our tests on 74 crystals, 83 quadrupole couplings of various elements lay typically 10% from the measured ones, and within 25% four times in five, though small ones can be far off."}, "notes": ["The gradients are for atoms at rest. Vzz is the tensor's principal value of largest size. A coupling is the size of eQVzz/h, for the isotope's tabulated quadrupole moment Q (Stone, IAEA, INDC(NDS)-0833, 2021). A site's number counts its element's sites in the structure's order.", "The gradient at Ni is less sure than the known error says. In our repeats of gradients over 0.3 × 10²¹ V/m² that passed our other checks, our DFT code's and VASP's sizes differed by over a quarter at 17 of 48 sites of Ni and 12 of 44 of Ir, against 4% of all others."], "caution": "Some of these results are doubtful; see the notes after them.", "structure": {"cell": {"a": 10.162, "b": 6.978, "c": 7.87, "beta": 129.92}, "sites": [["Ni", "2a", 0, 0, 0], ["Co", "2b", 0, 0.5, 0], ["Co", "4f", 0.25, 0.25, 0.5], ["Se", "4i", 0.0476, 0, 0.3382], ["Se", "4i", 0.4543, 0, 0.6647], ["Se", "8j", 0.2039, 0.2523, 0.1669]], "relaxed_in": "r²SCAN+rVV10", "starting_structure": "a calculated one from the Alexandria database"}, "values": {"sites": {"Ni": {"Vzz_1e21_V_per_m2": 1.35, "asymmetry": 0.3, "isotope": "61Ni", "quadrupole_coupling_size_MHz": 5.29, "highest_NQR_line_MHz": 2.69}, "Co1": {"Vzz_1e21_V_per_m2": 2.09, "asymmetry": 0.01, "Vzz_axis": "at 61° to its shortest bond (to Se)", "isotope": "59Co", "quadrupole_coupling_size_MHz": 21.2, "highest_NQR_line_MHz": 4.54}, "Co2": {"Vzz_1e21_V_per_m2": 2.09, "asymmetry": 0.26, "Vzz_axis": "along a", "isotope": "59Co", "quadrupole_coupling_size_MHz": 21.2, "highest_NQR_line_MHz": 4.51}, "Se1": {"Vzz_1e21_V_per_m2": 9.34, "asymmetry": 0.09}, "Se2": {"Vzz_1e21_V_per_m2": 3.98, "asymmetry": 0.16}, "Se3": {"Vzz_1e21_V_per_m2": 8.69, "asymmetry": 0.03}}}, "ground_state": {"method": "r²SCAN+rVV10", "program": "our DFT code", "energy_above_hull_meV_per_atom": 33, "magnetic_order": "none"}, "notes_on_the_results": {"notes": ["By Löwdin's projections, Co1's d orbitals hold 7.84 electrons, and dxy + dx²−y² − (dxz + dyz)/2 − dz² is +0.03, with z along the axis of Vzz; Co2's d orbitals hold 7.84 electrons, and dxy + dx²−y² − (dxz + dyz)/2 − dz² is +0.03, with z along the axis of Vzz. These counts move charge from anions to cations, so they compare only between sites with like neighbours, and to about 0.03 electron. A positive imbalance makes Vzz more positive, but uneven p orbitals, which aren't counted, often outweigh it.", "At Ni, Se1, Se2 and Se3, a coarser mesh of k-points may change the gradient by up to a quarter, or by 0.04 × 10²¹ V/m² where it is small."]}, "run_times": {"this_property": ["Our DFT code, r²SCAN+rVV10 single point with electric field gradients, 2 runs (12 atoms): 19 s (392 k-points) and 31 s (864 k-points) on 16 vCPUs (AMD EPYC).", "Our DFT code, r²SCAN+rVV10 single point (12 atoms, 392 k-points): 28 s on 16 vCPUs (AMD EPYC).", "Together these used 21 vCPU-minutes."]}}